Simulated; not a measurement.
{"formula": "ScAl7N8", "space_group": "Cm", "property": "a dopant's or impurity's charge states, levels and formation energy", "of": {"defect": "interstitial O"}, "series": ["Guests between the atoms in ScAl7N8 (Cm)", "O between the atoms in different crystals"], "results": {"r²SCAN": {"method": {"name": "r²SCAN supercell at one k-point, searched from several starting structures in PBEsol, with more supplied afterwards, corrected for its size, and set against HSE06's band edges, with the energies of the states that are stable or nearly so from a larger supercell of 128 atoms", "program": "VASP 6.6.1 for the supercells and the alignment of the band edges, and our DFT code for the host's permittivities, gap in HSE06 and competing phases, with our own scripts for the search, the relaxations and the size correction", "known_error": "As it's run here, against 10 measured levels of interstitials (all in Si or Ge), this method was 0.08 eV off on average, or 7% of the gap (18% at worst), where guessing mid-gap is 27% off. Any that it didn't find in the gap (2) count as at its edge. That passed our mark. The tests of the method as it's run here weren't blind: the calculation, and our rules for which values count, were refined after results on those cases had been seen, though nothing was fitted to them. Formation energies were checked only for 8 interstitial 3d metals in Si, and were 0.43 eV (16%) from measured ones on average, and mostly too low.", "formation_energies": "They are VASP's, all raised by 0.12 eV, which is our DFT code's difference from it on single points at a charge of 0, each with its own elements. That is because VASP's PAW files here are lighter. At a charge of +4 the shifted energy still lies about 0.21 eV above our DFT code's."}, "values": {"host_band_gap_in_HSE06_eV": 5.35, "stable_charges": [2, 1, 0, -2], "further_charges_may_be_stable": true, "transition_levels": [{"charges": "+2/+1", "above_valence_band_eV": 1.56, "below_conduction_band_eV": 3.79}, {"charges": "+1/0", "above_valence_band_eV": 2.28, "below_conduction_band_eV": 3.07}, {"charges": "0/-2", "above_valence_band_eV": 3.42, "below_conduction_band_eV": 1.93}], "formation_energy_with_fermi_level_at_valence_band_top_eV": {"+2": 0.39, "+1": 1.95, "0": 4.22, "-1": 8.13, "-2": 11.06}, "formation_energy_with_fermi_level_in_mid_gap_eV": 4.22, "growth_for_these_energies": {"favours_the_defect": "most", "chemical_potentials_from_elements_at_0_K_eV": {"O": -4.22}, "in_equilibrium_with": ["the phases into which the crystal would decompose, in its place", "N₂ gas at 1000 K and 1 bar", "solid ScN from the Materials Project", "solid Sc₂O₃ from the Materials Project"]}, "unpaired_electrons": {"+2": 2, "+1": 1, "0": 0, "-2": 0}, "capture_of_a_carrier": {"charge_before": -2, "captures": "hole", "zero_phonon_line_eV": 2.93, "relaxation_energy_eV": 1.54, "mean_phonon_energy_meV": null, "huang_rhys_factor": null, "classical_barrier_to_nonradiative_capture_eV": null, "emission_peak_if_radiative_eV": 1.39, "emission_width_at_300_K_eV": null}}, "bader_charges": {"method": "Bader's partition of r²SCAN's density in our DFT code, on VASP's structures and spins, in units of e. They are usually much smaller than formal charges.", "by_the_cell's_charge": {"+4": {"guest": -1.69, "nearest_neighbours": [{"element": "Sc", "count": 1, "mean_charge": 1.94, "in_the_perfect_crystal": 1.87}, {"element": "Al", "count": 3, "mean_charge": 2.52, "in_the_perfect_crystal": 2.5}]}, "+3": {"guest": -1.7, "nearest_neighbours": [{"element": "Sc", "count": 1, "mean_charge": 1.94, "in_the_perfect_crystal": 1.87}, {"element": "Al", "count": 3, "mean_charge": 2.52, "in_the_perfect_crystal": 2.5}]}, "+2": {"guest": -1.7, "nearest_neighbours": [{"element": "Sc", "count": 1, "mean_charge": 1.92, "in_the_perfect_crystal": 1.87}, {"element": "Al", "count": 3, "mean_charge": 2.52, "in_the_perfect_crystal": 2.5}]}, "+1": {"guest": -1.7, "nearest_neighbours": [{"element": "Sc", "count": 1, "mean_charge": 1.92, "in_the_perfect_crystal": 1.87}, {"element": "Al", "count": 3, "mean_charge": 2.51, "in_the_perfect_crystal": 2.5}]}, "0": {"guest": -1.71, "nearest_neighbours": [{"element": "Sc", "count": 1, "mean_charge": 1.91, "in_the_perfect_crystal": 1.87}, {"element": "Al", "count": 3, "mean_charge": 2.51, "in_the_perfect_crystal": 2.5}]}, "−2": {"guest": -1.72, "nearest_neighbours": [{"element": "Sc", "count": 1, "mean_charge": 1.86, "in_the_perfect_crystal": 1.87}, {"element": "Al", "count": 3, "mean_charge": 2.51, "in_the_perfect_crystal": 2.5}]}}}, "second_code": {"method": "Our DFT code repeated the stable states in r²SCAN as single points on VASP's structures and spins, with its own PAW files and its own energies of the elements. It then searched each for a lower electronic state, with the spin free and the atoms held. The structures, the band edges, any change in a larger supercell and any hydrogen-like estimate are taken from the first calculation, so those aren't checked.", "levels_above_valence_band": {"(+2/+1)": {"VASP_eV": 1.56, "dft_eV": 1.61, "difference_as_percent_of_the_gap": 0.9}, "(+1/0)": {"VASP_eV": 2.28, "dft_eV": 2.28, "difference_as_percent_of_the_gap": 0.0}, "(0/−2)": {"VASP_eV": 3.42, "dft_eV": 3.4, "difference_as_percent_of_the_gap": -0.4}}, "formation_energy_from_the_elements_in_mid_gap": {"VASP_eV": -0.12, "dft_eV": 0.01, "difference_as_percent": 106.1}, "search_by_charge": {"+4": "It found no state more than 0.05 eV lower.", "+3": "It found no state more than 0.05 eV lower.", "+2": "It found no state more than 0.05 eV lower.", "+1": "It found no state more than 0.05 eV lower.", "0": "It found no state more than 0.05 eV lower.", "−2": "It found no state more than 0.05 eV lower."}}, "g0w0": {"method": "Our DFT code ran G₀W₀ from r²SCAN, without spin–orbit coupling, on the host's own cell, with a k-mesh of 3×3×3, and on the defect's closed shells, with the supercell's 64 sites and one k-point. A closed shell's quasiparticle gives the level with the atoms held, and our own code corrects that for the cell's size, taking its charge as a point. VASP's energy of the relaxation that follows is added where an electron leaves, and subtracted where one arrives. A level that takes several electrons at once is the mean of its steps. These levels weren't converged in the cell's size or checked against measurements, and a d or f level can depend strongly on the functional from which G₀W₀ starts.", "host's_gap_eV": 5.98, "levels": {"(+1/0)": {"r²SCAN's_level_as_percent_of_HSE06's_gap": 43, "G₀W₀'s_level_above_its_valence_band_eV": 2.38, "as_percent_of_its_gap": 40, "steps": [{"from_charge": 0, "to_charge": 1, "G₀W₀'s_level_with_the_atoms_held_eV": 1.45, "r²SCAN's_relaxation_energy_eV": 0.86, "change_in_a_larger_supercell_eV": 0.07}]}, "(0/−2)": {"r²SCAN's_level_as_percent_of_HSE06's_gap": 64, "G₀W₀'s_level_above_its_valence_band_eV": 3.66, "as_percent_of_its_gap": 61, "steps": [{"from_charge": 0, "to_charge": -1, "G₀W₀'s_level_with_the_atoms_held_eV": 6.42, "r²SCAN's_relaxation_energy_eV": 2.13, "change_in_a_larger_supercell_eV": 0.13}, {"from_charge": -2, "to_charge": -1, "G₀W₀'s_level_with_the_atoms_held_eV": 1.54, "r²SCAN's_relaxation_energy_eV": 1.54, "change_in_a_larger_supercell_eV": -0.17}]}}}}, "HSE06": {"method": {"name": "HSE06 supercell at one k-point, with the atoms relaxed from where r²SCAN left them after a search in PBEsol, and from the structures that were supplied afterwards, and corrected for its size, with r²SCAN's changes of energy in a larger supercell of 128 atoms", "program": "Our DFT code, after the semilocal runs in VASP 6.6.1, with our own scripts for the search, the relaxations and the size correction", "known_error": "As it's run here, against 9 measured levels of interstitials (all in Si or Ge), this method was 0.13 eV off on average, or 12% of the gap (28% at worst), where guessing mid-gap is 26% off. Any that it didn't find in the gap (2) count as at its edge. That missed our pass mark, since it lacked over a fifth of the levels. It gave no value for 1 more. The tests of the method as it's run here weren't blind: the calculation, and our rules for which values count, were refined after results on those cases had been seen, though nothing was fitted to them."}, "values": {"host_band_gap_eV": 5.35, "stable_charges": null, "transition_levels": [{"charges": "+4/+3", "above_valence_band_eV": null, "below_conduction_band_eV": null}, {"charges": "+3/+2", "above_valence_band_eV": null, "below_conduction_band_eV": null}, {"charges": "+2/+1", "above_valence_band_eV": 1.55, "below_conduction_band_eV": 3.8}, {"charges": "+1/0", "above_valence_band_eV": 2.21, "below_conduction_band_eV": 3.14}, {"charges": "0/-2", "above_valence_band_eV": 3.39, "below_conduction_band_eV": 1.96}]}}, "DD-RSH-CAM": {"method": {"name": "DD-RSH-CAM supercell at one k-point, with the atoms relaxed from where r²SCAN left them after a search in PBEsol, and from the structures that were supplied afterwards, and corrected for its size, with r²SCAN's changes of energy in a larger supercell of 128 atoms", "program": "Our DFT code, after the semilocal runs in VASP 6.6.1, with our own scripts for the search, the relaxations and the size correction", "known_error": "As it's run here, against 9 measured levels of interstitials (all in Si or Ge), this method was 0.23 eV off on average, or 20% of the gap (54% at worst), and mostly too high, where guessing mid-gap is 26% off. Any that it didn't find in the gap (2) count as at its edge. That missed our pass mark, since it lacked over a fifth of the levels. It gave no value for 1 more. The tests of the method as it's run here weren't blind: the calculation, and our rules for which values count, were refined after results on those cases had been seen, though nothing was fitted to them."}, "values": {"host_band_gap_eV": 6.0, "stable_charges": null, "transition_levels": [{"charges": "+4/+3", "above_valence_band_eV": null, "below_conduction_band_eV": null}, {"charges": "+3/+2", "above_valence_band_eV": null, "below_conduction_band_eV": null}, {"charges": "+2/+1", "above_valence_band_eV": 2.18, "below_conduction_band_eV": 3.83}, {"charges": "+1/0", "above_valence_band_eV": 2.85, "below_conduction_band_eV": 3.16}, {"charges": "0/-2", "above_valence_band_eV": 3.94, "below_conduction_band_eV": 2.07}]}}}, "formation_energy_from_the_elements_in_mid_gap": {"about": "The guest comes from its element at 0 K, and any atom that it replaces returns to its own, so no compound limits their chemical potentials. The Fermi level is in the middle of HSE06's gap, and each method has its own lowest charge there. The elements have r²SCAN's structures and magnetic orders in each method, but for weak moments and moves worth under 0.05 eV, and any change that r²SCAN found in a larger supercell is added in each. Unless it's noted otherwise, the r²SCAN and rev-vdW-DF2 values are VASP's, shifted by our DFT code's difference from it on single points in r²SCAN. The HSE06 value comes from the same code and supercells as its levels, with no dispersion forces. The rev-vdW-DF2 value comes from single points in VASP on r²SCAN's structures and spins, at each charge within 0.5 eV of the lowest in r²SCAN. HSE06's and rev-vdW-DF2's formation energies haven't been checked against measurements.", "r²SCAN": {"program": "VASP, shifted towards our DFT code", "charge": 0, "energy_eV": 0.01}, "HSE06": {"no_value": "It isn't settled in this method."}, "rev-vdW-DF2": {"program": "VASP, shifted towards our DFT code", "charge": 0, "energy_eV": -0.01}, "agreement": {"on_the_sign": "too near zero to tell", "spread_eV": 0.02}}, "explaining_quantities": {"about": "These are for the first supercell, and the charges that came out stable, except those whose energy is only an estimate. Each functional relaxes from the last one's structure, and stops once it's predicted to gain under 8 meV more (16 in r²SCAN, after its first step), so distances may be a few hundredths of an Å off its own minimum, or still the last one's. One k-point can split bonds that should be equal, by as much as 6% for a soft centre in a narrow gap, and so a splitting of that size doesn't show a real distortion. A guest's move off its site may be false too. Orbitals are Kohn–Sham ones at the supercell's one k-point, which misses the band edges, and count from that functional's own valence-band top with no correction for the cell's charge, so they aren't transition levels. The nearest atoms needn't all be bonded.", "host_band_edges_on_r²SCAN's_structure_with_the_mean_potentials_aligned": {"r²SCAN": {"valence_band_top_eV": 0.0, "conduction_band_bottom_eV": 4.67}, "HSE06": {"valence_band_top_eV": -0.62, "conduction_band_bottom_eV": 4.72}}, "host_static_permittivity_in_r²SCAN_principal_values": [8.4, 8.5, 10.1], "r²SCAN": {"moments_and_shares": "within VASP's atomic spheres", "by_charge": {"+4": {"is_settled": false, "nearest_atoms_Å": {"Al": [1.85, 1.88, 1.9], "Sc": [2.07]}, "largest_move_of_a_host_atom_Å": 2.41, "the_cell's_moment_μB": 0, "highest_filled_orbital": {"eV": -0.07, "percent_on_the_guest": 0}, "lowest_empty_orbital": {"eV": 1.05, "percent_on_the_guest": 0}}, "+3": {"is_settled": false, "nearest_atoms_Å": {"Al": [1.86, 1.87, 1.89], "Sc": [2.07]}, "largest_move_of_a_host_atom_Å": 2.33, "the_cell's_moment_μB": 1, "moment_on_the_guest_μB": 0.0, "highest_filled_orbital": {"eV": 0.26, "percent_on_the_guest": 0}, "lowest_empty_orbital": {"eV": 1.3, "percent_on_the_guest": 0}}, "+2": {"nearest_atoms_Å": {"Al": [1.85, 1.88, 1.89], "Sc": [2.07]}, "largest_move_of_a_host_atom_Å": 2.28, "the_cell's_moment_μB": 2, "moment_on_the_guest_μB": 0.0, "highest_filled_orbital": {"eV": 0.28, "percent_on_the_guest": 0}, "lowest_empty_orbital": {"eV": 2.04, "percent_on_the_guest": 0}}, "+1": {"nearest_atoms_Å": {"Al": [1.83, 1.89, 1.91], "Sc": [2.08]}, "largest_move_of_a_host_atom_Å": 2.1, "the_cell's_moment_μB": 1, "moment_on_the_guest_μB": 0.0, "highest_filled_orbital": {"eV": 0.88, "percent_on_the_guest": 0}, "lowest_empty_orbital": {"eV": 2.27, "percent_on_the_guest": 1}}, "0": {"nearest_atoms_Å": {"Al": [1.81, 1.89, 1.94], "Sc": [2.09]}, "largest_move_of_a_host_atom_Å": 1.98, "the_cell's_moment_μB": 0, "highest_filled_orbital": {"eV": 1.42, "percent_on_the_guest": 1}, "lowest_empty_orbital": {"eV": 4.9, "percent_on_the_guest": 2}}, "-2": {"nearest_atoms_Å": {"Al": [1.84, 1.84, 1.87], "Sc": [2.21]}, "largest_move_of_a_host_atom_Å": 0.23, "the_cell's_moment_μB": 0, "highest_filled_orbital": {"eV": 0.79, "percent_on_the_guest": 38}, "lowest_empty_orbital": {"eV": 5.22, "percent_on_the_guest": 0}}}}, "HSE06": {"moments_and_shares": "Hirshfeld's and Voronoi's, in our DFT code", "by_charge": {"+4": {"is_settled": false, "nearest_atoms_Å": {"Al": [1.85, 1.89, 1.91], "Sc": [2.06]}, "largest_move_of_a_host_atom_Å": 2.45, "the_cell's_moment_μB": 0, "highest_filled_orbital": {"eV": -0.12, "percent_on_the_guest": 0}, "lowest_empty_orbital": {"eV": 2.47, "percent_on_the_guest": 0}}, "+3": {"is_settled": false, "nearest_atoms_Å": {"Al": [1.87, 1.87, 1.9], "Sc": [2.06]}, "largest_move_of_a_host_atom_Å": 2.35, "the_cell's_moment_μB": 1, "moment_on_the_guest_μB": 0.0, "highest_filled_orbital": {"eV": 0.34, "percent_on_the_guest": 0}, "lowest_empty_orbital": {"eV": 2.67, "percent_on_the_guest": 1}}, "+2": {"is_settled": false, "nearest_atoms_Å": {"Al": [1.86, 1.88, 1.9], "Sc": [2.06]}, "largest_move_of_a_host_atom_Å": 2.29, "the_cell's_moment_μB": 2, "moment_on_the_guest_μB": 0.0, "highest_filled_orbital": {"eV": 0.3, "percent_on_the_guest": 0}, "lowest_empty_orbital": {"eV": 3.2, "percent_on_the_guest": 1}}, "+1": {"is_settled": false, "nearest_atoms_Å": {"Al": [1.84, 1.89, 1.92], "Sc": [2.07]}, "largest_move_of_a_host_atom_Å": 2.1, "the_cell's_moment_μB": 1, "moment_on_the_guest_μB": 0.01, "highest_filled_orbital": {"eV": 0.87, "percent_on_the_guest": 0}, "lowest_empty_orbital": {"eV": 3.26, "percent_on_the_guest": 1}}, "0": {"is_settled": false, "nearest_atoms_Å": {"Al": [1.82, 1.89, 1.94], "Sc": [2.08]}, "largest_move_of_a_host_atom_Å": 1.98, "the_cell's_moment_μB": 0, "highest_filled_orbital": {"eV": 1.37, "percent_on_the_guest": 1}, "lowest_empty_orbital": {"eV": 5.8, "percent_on_the_guest": 4}}, "-2": {"is_settled": false, "nearest_atoms_Å": {"Al": [1.84, 1.84, 1.86], "Sc": [2.21]}, "largest_move_of_a_host_atom_Å": 0.23, "the_cell's_moment_μB": 0, "highest_filled_orbital": {"eV": 0.62, "percent_on_the_guest": 29}, "lowest_empty_orbital": {"eV": 6.06, "percent_on_the_guest": 1}}}}, "DD-RSH-CAM": {"moments_and_shares": "Hirshfeld's and Voronoi's, in our DFT code", "by_charge": {"+4": {"is_settled": false, "nearest_atoms_Å": {"Al": [1.85, 1.88, 1.91], "Sc": [2.06]}, "largest_move_of_a_host_atom_Å": 2.46, "the_cell's_moment_μB": 0, "highest_filled_orbital": {"eV": -0.14, "percent_on_the_guest": 0}, "lowest_empty_orbital": {"eV": 3.62, "percent_on_the_guest": 0}}, "+3": {"is_settled": false, "nearest_atoms_Å": {"Al": [1.86, 1.86, 1.9], "Sc": [2.06]}, "largest_move_of_a_host_atom_Å": 2.37, "the_cell's_moment_μB": 1, "moment_on_the_guest_μB": 0.0, "highest_filled_orbital": {"eV": 0.24, "percent_on_the_guest": 0}, "lowest_empty_orbital": {"eV": 3.81, "percent_on_the_guest": 1}}, "+2": {"is_settled": false, "nearest_atoms_Å": {"Al": [1.85, 1.87, 1.9], "Sc": [2.06]}, "largest_move_of_a_host_atom_Å": 2.3, "the_cell's_moment_μB": 2, "moment_on_the_guest_μB": 0.0, "highest_filled_orbital": {"eV": 0.18, "percent_on_the_guest": 0}, "lowest_empty_orbital": {"eV": 4.38, "percent_on_the_guest": 1}}, "+1": {"is_settled": false, "nearest_atoms_Å": {"Al": [1.83, 1.89, 1.91], "Sc": [2.07]}, "largest_move_of_a_host_atom_Å": 2.11, "the_cell's_moment_μB": 1, "moment_on_the_guest_μB": 0.0, "highest_filled_orbital": {"eV": 0.87, "percent_on_the_guest": 0}, "lowest_empty_orbital": {"eV": 4.43, "percent_on_the_guest": 2}}, "0": {"is_settled": false, "nearest_atoms_Å": {"Al": [1.81, 1.88, 1.93], "Sc": [2.07]}, "largest_move_of_a_host_atom_Å": 1.99, "the_cell's_moment_μB": 0, "highest_filled_orbital": {"eV": 1.39, "percent_on_the_guest": 1}, "lowest_empty_orbital": {"eV": 6.76, "percent_on_the_guest": 4}}, "-2": {"is_settled": false, "nearest_atoms_Å": {"Al": [1.81, 1.81, 1.84], "Sc": [2.22]}, "largest_move_of_a_host_atom_Å": 0.22, "the_cell's_moment_μB": 0, "highest_filled_orbital": {"eV": 0.54, "percent_on_the_guest": 26}, "lowest_empty_orbital": {"eV": 7.01, "percent_on_the_guest": 0}}}}}, "structure": {"host": {"relaxed_in": "r²SCAN", "relaxed_by": "our DFT code", "cell": {"a": 10.037, "b": 6.322, "c": 7.426, "beta": 132.42}, "sites": [["Sc", "2a", 0, 0, 0], ["Al", "2a", 0.0914, 0, 0.6677], ["Al", "2a", 0.5068, 0, 0.0055], ["Al", "2a", 0.5827, 0, 0.6645], ["Al", "4b", 0.2545, 0.253, 0.5017], ["Al", "4b", 0.3413, 0.2476, 0.1728], ["N", "2a", 0.2063, 0, 1.0004], ["N", "2a", 0.2828, 0, 0.6684], ["N", "2a", 0.7005, 0, 0.0034], ["N", "2a", 0.7621, 0, 0.6476], ["N", "4b", 0.0329, 0.2643, 0.1804], ["N", "4b", 0.4455, 0.2523, 0.5034]], "starting_structure": "an ordered model of a disordered alloy, made by putting other elements into a structure from the Materials Project or the Crystallography Open Database and relaxing it with the learned potential PET-OMat"}, "defect_in_r²SCAN": {"supercell_vectors_Å": [[-5.012, 6.322, 5.48], [5.012, 6.322, -5.48], [-5.026, 6.322, -5.484]], "the_16_nearest_atoms_from_the_guest_by_charge_Å": {"+4, not settled": [["Al", -0.02, 1.52, -1.06], ["Al", -1.88, -0.13, -0.05], ["Al", 0.79, -0.03, 1.73], ["Sc", 0.77, -1.6, -1.06], ["N", 2.04, 1.3, -0.99], ["N", -2.01, 1.5, -1.07], ["N", -2.31, -0.08, 1.74], ["N", 0.16, 1.52, 2.45], ["N", -2.27, -1.63, -1.06], ["N", 0.14, 3.02, -0.06], ["N", 0.26, -1.64, 2.56], ["N", 2.69, -0.06, 1.67], ["N", 0.19, -3.28, -0.11], ["N", 0.19, 1.51, -2.92], ["N", 0.15, -1.63, -2.98], ["N", 2.84, -1.64, -1.07]], "+3, not settled": [["Al", -1.86, 0.12, -0.08], ["Al", 0.06, -1.54, -1.05], ["Al", 0.8, 0.03, 1.71], ["Sc", 0.8, 1.57, -1.08], ["N", 2.01, -1.14, -1.11], ["N", -1.98, -1.52, -1.09], ["N", -2.3, 0.07, 1.71], ["N", 0.17, -1.53, 2.43], ["N", -2.25, 1.63, -1.09], ["N", 0.28, 1.63, 2.55], ["N", 0.13, -3.06, -0.07], ["N", 2.71, 0.05, 1.64], ["N", 0.22, 3.25, -0.15], ["N", 0.2, -1.53, -2.94], ["N", 0.17, 1.61, -2.99], ["Al", -1.71, -1.54, 2.56]], "+2": [["Al", -1.85, 0.09, -0.11], ["Al", 0.24, -1.53, -1.07], ["Al", 0.82, 0.02, 1.71], ["Sc", 0.82, 1.55, -1.09], ["N", 2.14, -1.06, -0.84], ["N", -2.02, -1.52, -1.1], ["N", -2.31, 0.05, 1.69], ["N", 0.18, -1.54, 2.42], ["N", -2.26, 1.62, -1.1], ["N", 0.28, 1.62, 2.54], ["N", 0.15, -3.06, -0.09], ["N", 2.72, 0.06, 1.68], ["N", 0.23, 3.24, -0.16], ["N", 0.21, -1.54, -2.95], ["N", 0.18, 1.6, -3.0], ["Al", 3.41, 0.27, -0.04]], "+1": [["Al", -1.83, 0.09, -0.13], ["Al", 0.9, 0.01, 1.66], ["Al", 0.31, -1.54, -1.09], ["Sc", 0.99, 1.46, -1.1], ["N", 2.07, -0.92, -0.9], ["N", -1.99, -1.53, -1.12], ["N", -2.23, 0.06, 1.69], ["N", 0.26, -1.55, 2.4], ["N", -2.19, 1.63, -1.13], ["N", 0.36, 1.6, 2.52], ["N", 0.2, -3.07, -0.11], ["N", 0.33, 3.18, -0.2], ["N", 2.81, 0.04, 1.62], ["N", 0.26, -1.55, -2.99], ["Al", -1.63, -1.55, 2.53], ["Al", -1.56, 1.62, 2.54]], "0": [["Al", -1.81, 0.06, -0.14], ["Al", 0.99, -0.04, 1.61], ["Al", 0.45, -1.54, -1.09], ["Sc", 1.11, 1.37, -1.12], ["N", 2.07, -0.82, -0.83], ["N", -2.19, 0.04, 1.69], ["N", -2.01, -1.55, -1.13], ["N", 0.32, -1.57, 2.39], ["N", -2.16, 1.62, -1.14], ["N", 0.42, 1.56, 2.51], ["N", 0.24, -3.09, -0.12], ["N", 0.41, 3.13, -0.21], ["Al", -1.49, 1.6, 2.54], ["Al", -1.58, -1.56, 2.52], ["N", 2.91, 0.04, 1.68], ["N", 0.3, -1.59, -2.99]], "-2": [["Al", -0.78, -1.49, -0.75], ["Al", -0.78, 1.49, -0.75], ["Al", -0.72, 0.0, 1.72], ["Sc", 1.5, 0.0, -1.63], ["N", 1.16, -1.85, -0.82], ["N", 1.16, 1.86, -0.83], ["N", 1.24, 0.0, 2.03], ["N", -1.54, 0.0, -1.88], ["Al", 1.64, 1.59, 0.97], ["Al", 1.64, -1.59, 0.97], ["N", -1.55, -1.65, 1.04], ["N", -1.55, 1.65, 1.04], ["Al", -0.92, 0.0, -3.63], ["N", 1.0, 3.17, 1.78], ["N", 1.0, -3.17, 1.78], ["N", 0.98, 0.0, -3.65]]}}}, "notes": {"on all the methods": ["Charges from +4 to −2 were calculated, in a supercell of 64 atoms whose images lie 9.8 Å apart. There, at one mean-value k-point, away from Γ, VASP relaxed 141 defect structures with PBEsol, and then, with r²SCAN, the best at each charge that the defect held. A relaxation stops, often at its first step in the second functional, once it is predicted to gain under 4 meV more in the first or 8 meV in the second (16 after its first step), and that gain is counted. One that runs out of steps may have up to 50 meV left. The size correction (after Kumagai and Oba) uses a static permittivity of 8.4 to 10.1 by axis. Of the structures in PBEsol, 60 began from random places, at charges of +2, +1, 0, −1 and −2, and one of these came to no usable end. Where PBEsol left other forms near the best there, the lowest few were relaxed in r²SCAN too. Last, eight in PBEsol began from the best structure of a nearby charge. That stage, with its finds carried to nearby charges, lowered the first supercell's own state by 0.34 eV at 0 and 0.46 eV at −1. Since the first supercell's size can decide between close structures, two more of them, at charges of 0 and −2, were relaxed in r²SCAN in a larger one too. No clearly lower state came of that. After all that, five more structures were supplied, since other runs of ours suggested a lower state or a further stable charge. At 0 there was one that we had reached by relaxations, at this charge or others, from a starting structure with the guest in a host atom's place and that atom beside it. At +4, +3, +2 and +1 there were four that we had reached by relaxations, at this charge or others, from a structure that our searches by DFT had found for another guest in this crystal. Each was relaxed in r²SCAN in the first supercell and, if it was sound there, in the larger one, which decides. That lowered r²SCAN's own state by 2.92 eV at +2, 1.49 eV at +1 and 0.40 eV at 0. At +4 and +3 it gave the only state that the defect holds by itself in r²SCAN. This study's search in PBEsol hadn't reached +4 and +3. Each form that we had reached so was also tried in PBEsol at any nearby charge where it seemed promising, and only the best were supplied.", "But for what was supplied, only its likeliest places and some random ones were calculated, so a lower one may have been missed.", "A guest that takes a host atom's site, and leaves that atom between the others, can count as this defect too, but the search often misses such forms. The values aren't compared with those of the two as separate defects, which may cost less.", "At a charge of +4, +3, +2, +1 and 0 it has in effect taken one N's site in the first supercell, so the atom without a site is the host's.", "Only the nearest neighbours are listed, so longer bonds may be left out.", "Every value leaves out spin–orbit coupling, which in r²SCAN hardly changes the host's gap.", "The host was relaxed with its symmetry kept. On a coarser k-mesh that both codes took, VASP's gap with the supercell's PAW files differs from our DFT code's in HSE06 by −0.011 eV (−0.2%), and in DD-RSH-CAM by −0.051 eV (−0.8%). The conduction-band bottom is set by our DFT code's gap, so depths below it from VASP's cells would change by as much against VASP's own.", "DD-RSH-CAM's share of exact exchange comes from the electronic permittivity in r²SCAN, and wasn't made self-consistent. Fitted to the screening in the random-phase approximation on r²SCAN's bands, its inverse range is 1.42 Å⁻¹.", "The search can still miss a lower structure. In 91 settled defects of a random sample, twelve further random starting structures at each charge that they held lowered the least energy at some Fermi level by over 0.1 eV in 11, in r²SCAN's first supercell. The median of those falls was 0.4 eV (17% of the gap), and the largest 1.9 eV. Counting unstable charges too, 27 of 424 states fell by over 0.1 eV. This record's values include no such further random structures.", "At a charge of 0 and −1, the stage with random starts replaced the search's earlier state, for a gain of under 0.5 eV. That earlier state may not have gone on to any larger supercell or hybrid, where it could be the lower. ", "To scale any error here, 0.1 eV is 1.9% of this crystal's gap in HSE06. The tests and other runs of ours that the methods' notes cite mostly used earlier builds of the programs."], "on r²SCAN": ["Aligned by the mean electrostatic potential, HSE06's valence-band top lies 0.62 eV below r²SCAN's, and its conduction-band bottom 0.05 eV above r²SCAN's, whose gap is 4.67 eV with the supercell's settings. Unless it is said below, a deep level stays put while those edges move, so its depth changes by that edge's shift.", "With r²SCAN, VASP also relaxed the states that are stable or nearly so in a larger supercell, of 128 atoms whose images lie 11.9 Å apart, and corrected them likewise. That changed their energies by +0.02 eV at +4, −0.10 eV at +3, −0.10 eV at +2, +0.01 eV at +1, +0.08 eV at 0, +0.21 eV at −1 and +0.04 eV at −2. The results include those changes, while the structures and the relaxation that follows a capture are the first cell's. Any other charge takes the change of the nearest one that was repeated. Not all of that is settled. A still larger cell might move (+4/+3) and (+2/+1) by up to as much again, either way.", "The level (0/−2) takes more than one electron at once (negative U), and there the charge −1 lies 0.49 eV higher.", "At a charge of 0, it has 3 Al at 1.81 to 1.94 Å and 1 Sc at 2.09 Å, and one N atom has moved 2.0 Å away from it, and two N have formed a bond of 1.54 Å. At a charge of +1, with one unpaired electron and 64% of the atoms' spin on one N, it has 3 Al at 1.83 to 1.91 Å and 1 Sc at 2.08 Å, and one N atom has moved 2.1 Å away from it, and two N have formed a bond of 1.41 Å. At a charge of +2, with two unpaired electrons and 82% of the atoms' spin on two N, it has 3 Al at 1.85 to 1.89 Å and 1 Sc at 2.07 Å, and one N atom has moved 2.3 Å away from it, and two N have formed a bond of 1.29 Å. At a charge of +3, with one unpaired electron and 82% of the atoms' spin on two N, it has 3 Al at 1.87 Å and 1 Sc at 2.07 Å, and one N atom has moved 2.3 Å away from it, and two N have formed a bond of 1.21 Å.", "These energies put the crystal 84 meV per atom above its competing phases of other formulas, so it is taken as level with them, which narrows the chemical potentials' range or fixes them. From its element at 0 K, whatever else that would form, it costs 4.22 eV less.", "At a charge of −2 the defect can capture a hole from the valence-band top, which frees 2.93 eV. The atoms then rearrange, by 13.8 amu^½ Å in mass-weighted distance, and give 1.54 eV to phonons, so the emission peaks at 1.39 eV. Of that relaxation, 0.25 eV is the correction for the cell's size, mostly for the ions' polarisation beyond it. The motion and its forces are only those within the cell. An atom moves by 1.5 Å or more, even to the nearest copy of the final structure. Any error in HSE06's gap passes into these energies. So this capture's relaxation probably includes a step from one well to another, which one pair of parabolas doesn't describe, and no phonon energy, Huang–Rhys factor, barrier or width is given. This capture is at the level (−1/−2), 2.93 eV above the valence-band top and 2.41 eV below the conduction-band bottom. That isn't among the levels above, since the state at a charge of −1 misses being stable by 0.49 eV where it comes nearest. In that state, with one unpaired electron and 78% of the atoms' spin on one N and one O, it has 2 Al at 1.76 to 1.84 Å, 1 N at 2.08 Å and 1 Sc at 2.20 Å, and one N atom has moved 0.7 Å away from it. With the atoms held, the captured hole's level lies near its band as the supercell's own run has that, which needn't be at the edge from which these energies count. So it may be mixed with that band's states, which would weaken the forces, and the phonons' energy, the Huang–Rhys factor and any emission's width aren't settled. The hole is taken from its band's edge, though by this method it first traps itself in this crystal, by 0.40 eV, which would lower the zero-phonon line by as much. In our tests of an earlier version of this method in GaN, emission peaks were 0.15 to 0.9 eV too low, or 4 to 26% of its gap.", "The study stops at a charge of +4, though the defect may have more electrons to lose. So a level may be missing, and the formation energy too high where the Fermi level is low.", "At a charge of +3, but for the move of the valence-band top to HSE06's, holes are bound hardly more deeply than in the perfect crystal, if at all, and may lie on the host. So that charge isn't counted. Whether a charge more positive than +2 is stable isn't known, since that turns on an energy that this method can't give.", "These numbers aren't settled, and are only for information. With the Fermi level at the valence-band top, the formation energy came out at −0.01 eV at a charge of +4 and 0.04 eV at +3. Counted from the valence-band top, the runs put the level (+4/+3) at 0.05 eV and the level (+3/+2) at 0.34 eV.", "N₂ and O₂ are taken as no richer than at 1000 K and 1 bar, and all else is at 0 K. No growth is in equilibrium with so unstable a crystal. ", "HSE06 often makes so wide a gap too narrow, by a few tenths of an eV or, in the widest, by over 2 eV, so levels may lie further from one edge or both than is given, and one just inside the true gap may be missed. The edges' error also passes into the formation energies of charged states, and of those with a shallow or localised carrier.", "The chemical potentials rest on energies at 0 K in r²SCAN, by our DFT code, of the elements, the host and any competing phases, each relaxed within its symmetry and searched for lower magnetic states in small cells. Those phases were picked from lists of known and predicted crystals by earlier calculations and learned potentials' estimates, so one may have been missed. Unmeasured cells that seem to be only the host with a little of the guest weren't counted."], "on HSE06": ["Our DFT code then relaxed the perfect cell and eleven of the defect's structures in HSE06, on the same lattice. The perfect cell's atoms moved by up to 0.01 Å, which gained 0.01 eV, and the defect's structures were given the same moves beforehand. The valence-band top and the gap of 5.35 eV are HSE06's by our DFT code for the crystal's own cell, whose atoms were relaxed likewise, but on a k-mesh and with its symmetry kept. That hardly changed the gap.", "The study in r²SCAN has these doubts. At a charge of +3, but for the move of the valence-band top to HSE06's, holes are bound hardly more deeply than in the perfect crystal, if at all, and may lie on the host. So that charge isn't counted. Whether a charge more positive than +2 is stable isn't known, since that turns on an energy that this method can't give. The hybrid started only from what was supplied, and from that study's structures, so a level beside a charge of +3 isn't settled here either.", "At each structure's end our DFT code searched for a lower electronic state, with the net spin free. The atoms were held in that search, so it can miss a state that is lower only once they have moved. For the states that count it found none more than 0.03 eV lower.", "Last, this hybrid relaxed the defect straight from each supplied structure. At +4, +3, +2, +1 and 0 that gave the state that counts, whose gain on relaxing is from there.", "With r²SCAN, VASP also relaxed the states that are stable or nearly so in a larger supercell, of 128 atoms whose images lie 11.9 Å apart, and corrected them likewise. That changed their energies by +0.02 eV at +4, −0.10 eV at +3, −0.10 eV at +2, +0.01 eV at +1, +0.08 eV at 0, +0.21 eV at −1 and +0.04 eV at −2. HSE06 wasn't run in that cell, and its energies at those charges are given the same changes. A still larger cell might move a level by up to as much again, either way. Any other charge takes the change of the nearest one that was repeated.", "It takes more than one electron at once (negative U), and there the charge −1 lies 0.65 eV higher.", "Counting from the valence-band top, the study from r²SCAN's energies, in the same gap, has (+4/+3) at 0.05 eV; (+3/+2) at 0.34 eV; (+2/+1) at 1.56 eV; (+1/0) at 2.28 eV; (0/−2) at 3.42 eV. Not all of that study's levels are settled.", "At a charge of 0, it has 3 Al at 1.82 to 1.94 Å and 1 Sc at 2.08 Å, and one N atom has moved 2.0 Å away from it, and two N have formed a bond of 1.53 Å. At a charge of +1, with one unpaired electron and 56% of the atoms' spin on one N, it has 3 Al at 1.84 to 1.92 Å and 1 Sc at 2.07 Å, and one N atom has moved 2.1 Å away from it, and two N have formed a bond of 1.40 Å. At a charge of +2, with two unpaired electrons and 74% of the atoms' spin on two N, it has 3 Al at 1.86 to 1.90 Å and 1 Sc at 2.06 Å, and one N atom has moved 2.3 Å away from it, and two N have formed a bond of 1.28 Å. At a charge of +3, with one unpaired electron and 76% of the atoms' spin on two N, it has 3 Al at 1.87 to 1.90 Å and 1 Sc at 2.06 Å, and one N atom has moved 2.4 Å away from it, and two N have formed a bond of 1.18 Å.", "The defect's own relaxation in HSE06 gained 0.16 eV at +4, 0.07 eV at +3, 0.03 eV at +2, 0.01 eV at +1, 0.01 eV at 0, 0.02 eV at −1 and 0.01 eV at −2.", "Of that relaxation, 0.22 eV is the correction for the cell's size, mostly for the ions' polarisation beyond it. The motion and its forces are only those within the cell. By the forces that set off that motion, the phonons' mean energy is 94 meV, and so the Huang–Rhys factor is 9.9. That makes the band 0.70 eV wide at half its height in the cold, and 0.72 eV at 300 K. The two states' parabolas cross 1.3 eV up, which is the classical barrier to capture without light. Any error in HSE06's gap passes into these energies. Stiff modes rule the phonons' mean energy, so the Huang–Rhys factor is a lower bound. This hybrid's light, as it's calculated here, wasn't checked against measurement.", "That near the valence-band top, and at so high a charge, (+4/+3) may not lie in the gap at all, given the error of the correction for the cell's size. The study stops at a charge of +4, though the defect may have more electrons to lose. So a level may be missing where the Fermi level is low.", "HSE06 often makes so wide a gap too narrow, by a few tenths of an eV or, in the widest, by over 2 eV, so levels may lie further from one edge or both than is given, and one just inside the true gap may be missed.", "The search can miss holes that are trapped on separate anions, and the hybrid was given a further start for them only where its notes say so, on one choice of atoms. So a state with several holes may lie lower than any here, by some tenths of an eV or more, which would move or add levels on the valence band's side."], "on DD-RSH-CAM": ["Our DFT code then relaxed the perfect cell and eleven of the defect's structures in DD-RSH-CAM, on the same lattice. The perfect cell's atoms moved by up to 0.01 Å, which gained 0.01 eV, and the defect's structures were given the same moves beforehand. The valence-band top and the gap of 6.00 eV are DD-RSH-CAM's by our DFT code for the crystal's own cell, whose atoms were relaxed likewise, but on a k-mesh and with its symmetry kept. That hardly changed the gap. DD-RSH-CAM's share of exact exchange falls from 100% at short range to 22% at long range, which is the inverse of the crystal's electronic permittivity, and is half way between at 0.3 Å.", "The study in r²SCAN has these doubts. At a charge of +3, but for the move of the valence-band top to HSE06's, holes are bound hardly more deeply than in the perfect crystal, if at all, and may lie on the host. So that charge isn't counted. Whether a charge more positive than +2 is stable isn't known, since that turns on an energy that this method can't give. The hybrid started only from what was supplied, and from that study's structures, so a level beside a charge of +3 isn't settled here either.", "At each structure's end our DFT code searched for a lower electronic state, with the net spin free. The atoms were held in that search, so it can miss a state that is lower only once they have moved. For the states that count it found none more than 0.03 eV lower.", "Last, this hybrid relaxed the defect straight from each supplied structure. At +4, +3, +2, +1 and 0 that gave the state that counts, whose gain on relaxing is from there.", "With r²SCAN, VASP also relaxed the states that are stable or nearly so in a larger supercell, of 128 atoms whose images lie 11.9 Å apart, and corrected them likewise. That changed their energies by +0.02 eV at +4, −0.10 eV at +3, −0.10 eV at +2, +0.01 eV at +1, +0.08 eV at 0, +0.21 eV at −1 and +0.04 eV at −2. DD-RSH-CAM wasn't run in that cell, and its energies at those charges are given the same changes. A still larger cell might move a level by up to as much again, either way. Any other charge takes the change of the nearest one that was repeated.", "It takes more than one electron at once (negative U), and there the charge −1 lies 0.58 eV higher.", "Counting from the valence-band top, the study from r²SCAN's energies, in HSE06's gap of 5.3 eV, has (+4/+3) at 0.05 eV; (+3/+2) at 0.34 eV; (+2/+1) at 1.56 eV; (+1/0) at 2.28 eV; (0/−2) at 3.42 eV. That puts (+4/+3) 5.29 eV, (+3/+2) 5.00 eV, (+2/+1) 3.79 eV, (+1/0) 3.07 eV and (0/−2) 1.93 eV below HSE06's conduction-band bottom. Not all of that study's levels are settled.", "At a charge of −2, it has 3 Al at 1.81 to 1.84 Å and 1 Sc at 2.22 Å. At a charge of 0, it has 3 Al at 1.81 to 1.93 Å and 1 Sc at 2.07 Å, and one N atom has moved 2.0 Å away from it, and two N have formed a bond of 1.53 Å. At a charge of +1, with one unpaired electron and 60% of the atoms' spin on one N, it has 3 Al at 1.83 to 1.91 Å and 1 Sc at 2.07 Å, and one N atom has moved 2.1 Å away from it, and two N have formed a bond of 1.40 Å. At a charge of +2, with two unpaired electrons and 77% of the atoms' spin on two N, it has 3 Al at 1.85 to 1.90 Å and 1 Sc at 2.06 Å, and one N atom has moved 2.3 Å away from it, and two N have formed a bond of 1.27 Å. At a charge of +3, with one unpaired electron and 79% of the atoms' spin on two N, it has 3 Al at 1.86 to 1.90 Å and 1 Sc at 2.06 Å, and one N atom has moved 2.4 Å away from it, and two N have formed a bond of 1.16 Å.", "The defect's own relaxation in DD-RSH-CAM gained 0.30 eV at +4, 0.13 eV at +3, 0.04 eV at +2, 0.02 eV at +1, 0.02 eV at 0, 0.05 eV at −1 and 0.03 eV at −2.", "Of that relaxation, 0.22 eV is the correction for the cell's size, mostly for the ions' polarisation beyond it. The motion and its forces are only those within the cell. By the forces that set off that motion, the phonons' mean energy is 94 meV, and so the Huang–Rhys factor is 10. That makes the band 0.71 eV wide at half its height in the cold, and 0.73 eV at 300 K. The two states' parabolas cross 1.2 eV up, which is the classical barrier to capture without light. Any error in DD-RSH-CAM's gap passes into these energies. Stiff modes rule the phonons' mean energy, so the Huang–Rhys factor is a lower bound. This hybrid's light, as it's calculated here, wasn't checked against measurement.", "The study stops at a charge of +4, though the defect may have more electrons to lose. So a level may be missing where the Fermi level is low.", "The search can miss holes that are trapped on separate anions, and the hybrid was given a further start for them only where its notes say so, on one choice of atoms. So a state with several holes may lie lower than any here, by some tenths of an eV or more, which would move or add levels on the valence band's side."]}, "run_times": ["HSE06 single point, with a search for lower states, in our DFT code (64 atoms): 15 s on one H200.", "HSE06 relaxation, with a search for lower states, in our DFT code (64 atoms): 12 s on one H200.", "HSE06 band edges of the host in our DFT code, 2 runs (16 atoms): 32 to 34 s each on 16 vCPUs (AMD EPYC).", "HSE06 relaxation of the host's own cell in our DFT code (16 atoms): 73 s on 8 vCPUs (Intel Xeon).", "HSE06 relaxation, with a search for lower states, in our DFT code, 6 runs (65 atoms): 292 to 841 s each on 8 vCPUs (Intel Xeon).", "DD-RSH-CAM single point, with a search for lower states, in our DFT code (64 atoms): 23 s on one H200.", "DD-RSH-CAM relaxation, with a search for lower states, in our DFT code (64 atoms): 17 s on one H200.", "DD-RSH-CAM band edges of the host in our DFT code, 2 runs (16 atoms): 28 to 71 s each on 16 vCPUs (AMD EPYC).", "DD-RSH-CAM relaxation of the host's own cell in our DFT code (16 atoms): 127 s on 8 vCPUs (Intel Xeon).", "DD-RSH-CAM relaxation, with a search for lower states, in our DFT code, 6 runs (65 atoms): 457 to 1,689 s each on 8 vCPUs (Intel Xeon).", "HSE06 relaxation, with a search for lower states, in our DFT code, 6 runs (65 atoms): 14 to 20 s each on one H100.", "HSE06 single point, with a search for lower states, in our DFT code (65 atoms): 10 s on one H100.", "DD-RSH-CAM relaxation, with a search for lower states, in our DFT code, 6 runs (65 atoms): 21 to 31 s each on one H100.", "DD-RSH-CAM single point, with a search for lower states, in our DFT code (65 atoms): 12 s on one H100.", "HSE06 single point of a reference in our DFT code (2 atoms): 10 s on 8 vCPUs (AMD EPYC).", "r²SCAN single point, with a search for lower states, in our DFT code, 7 runs (64 to 65 atoms): 28 to 70 s each on 8 vCPUs (AMD EPYC, AMD EPYC 9755, Intel Xeon).", "r²SCAN single point of a reference in our DFT code (2 atoms): 9 s on 8 vCPUs (AMD EPYC).", "G₀W₀ of the host in our DFT code (16 atoms): 19 s on 16 vCPUs (AMD EPYC).", "G₀W₀ of a doped supercell in our DFT code, 3 runs (65 atoms): 24 to 114 s each on 16 vCPUs (AMD EPYC, AMD EPYC 9755)."]}